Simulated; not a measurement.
{"formula": "Np2H2I3Cl", "space_group": "P3m1", "property": "a calculation that gave no result", "of": {"calculation": "a fit to the energies of spin orders", "settings": {"transition": "Curie"}}, "method": {"name": "a fit to the energies of spin orders, for the crystal as relaxed in r²SCAN+rVV10", "program": "The DFT code for the ground state"}, "notes": ["The remaining notes are on the crystal's structure and ground state.", "A partly filled 5f shell has several states in r²SCAN, and a calculation can end in one that is up to 0.1 eV per atom above the lowest, with another gap and another ranking of the magnetic orders.", "The ground state's moments on neptunium are the spins alone, without the orbital moments that spin–orbit coupling brings. The real moments on neptunium, and their order, may be quite different, or they may vanish.", "r²SCAN puts the filled 5f levels of neptunium too high and the empty ones too low, so the real gap may be much wider than r²SCAN's, as it was by 1.5 to 2 eV in our tests of three dioxides.", "With spin–orbit coupling a gap in r²SCAN+rVV10 is usually too narrow, so it needn't be nearer the real one than the gap without.", "r²SCAN+rVV10 can choose the wrong magnetic order, or give one to a crystal that really has none."], "caution": "The crystal's structure or ground state is in some doubt; see the notes after the results.", "structure": {"cell": {"a": 4.05, "c": 14.833}, "sites": [["Np", "1a", 0, 0, 0], ["Np", "1a", 0, 0, 0.4728], ["H", "1b", "1/3", "2/3", 0.4775], ["H", "1c", "2/3", "1/3", 1.0016], ["I", "1b", "1/3", "2/3", 0.1466], ["I", "1b", "1/3", "2/3", 0.853], ["I", "1c", "2/3", "1/3", 0.6208], ["Cl", "1c", "2/3", "1/3", 0.3592]], "relaxed_in": "r²SCAN+rVV10", "starting_structure": "a calculated one from the Open Quantum Materials Database"}, "ground_state": {"method": "r²SCAN+rVV10", "program": "dft", "energy_above_hull_meV_per_atom": 5, "magnetic_order": "ferromagnetic", "kind_of_order_is_decided_in_this_method": false}, "notes_on_the_results": {"notes": ["The script that sets up and analyses its runs stopped with an error, which tells nothing about the crystal or the program.", "The remaining notes are on the crystal's structure and ground state.", "The magnetic order is undecided, since the runs disagree on how the lowest states rank.", "The magnetic order is in doubt, since the runs that ranked the orders may have filled the orbitals differently.", "An earlier run with moments ended about 74 meV per atom below the ground state that is given, in a state of the electrons that the final runs didn't find again. So the crystal's energy is probably too high by about that, and the differences between its magnetic orders are in doubt."]}, "run_times": {"this_calculation": ["r²SCAN+rVV10 single point, 9 runs (spin-polarised): from 2.7 min (8 atoms, 72 k-points) to 26 min (16 atoms, 24 k-points) on 4 vCPUs (Intel Xeon), summing to 2.0 h.", "r²SCAN+rVV10 single point, 11 runs (32 atoms, spin-polarised): from 5.1 min (12 k-points) to 47 min (18 k-points) on 16 vCPUs, summing to 4.0 h.", "UppASD, classical Heisenberg Monte Carlo temperature scan with the model's ground state, unfinished (2 spins and 3 couplings per cell, supercells of some thousands of spins): 35 s on 16 vCPUs (AMD EPYC).", "Together these used 72 vCPU-hours."]}}